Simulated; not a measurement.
{"formula": "RbEr2Cu3S5", "space_group": "Cmcm", "property": "refractive index and optical absorption", "method": {"name": "r²SCAN by independent particles, moved to HSE06's gap, without excitons, local fields, phonons or spin–orbit coupling", "program": "our DFT code"}, "notes": ["The 4f electrons of Er are held in the core, so every transition from or to them is missing, and the real crystal can absorb light below these onsets.", "The onsets share the error of HSE06's gap. In our tests on 80 compounds of Cu or Ag, HSE06 missed the measured gap by 0.35 eV on average, and was usually too narrow.", "Coordinates of k are in the reciprocal axes of the conventional cell.", "The remaining notes are on the crystal's structure and ground state.", "Er is calculated as trivalent, with its 4f electrons held in the core, so their moment and levels are left out. Its PAW file is pslibrary's, regenerated with an added f projector that was set by agreement with VASP.", "r²SCAN puts Cu's and Ag's filled d levels too high, so such a compound's gap is typically 0.6 to 1.1 eV too narrow, and can close."], "values": {"refractive_index_at_long_wavelengths": 2.56, "electronic_permittivity": 6.55, "refractive_index_at_589_nm": 2.78, "refractive_index_at_589_nm_by_polarisation": {"along a": 2.73, "along b": 2.73, "along c": 2.86}, "birefringence_at_long_wavelengths": 0.093, "birefringence_at_589_nm": 0.134, "abbe_number": null, "onset_of_direct_absorption_at_1_per_μm_eV": 2.81, "onset_above_band_gap_eV": 0.34, "onset_of_direct_absorption_at_10_per_μm_eV": 3.14, "direct_absorption_at_589_nm_per_μm": 0, "efficiency_of_an_ideal_solar_cell_0.5_μm_thick_by_direct_absorption_percent": 7.5}, "structure": {"cell": {"a": 3.912, "b": 13.828, "c": 16.381}, "sites": [["Rb", "4c", 0, 0.0653, 0.25], ["Er", "8f", 0, 0.1929, 0.5933], ["Cu", "4c", 0, 0.3465, 0.25], ["Cu", "8f", 0, 0.4176, 0.5371], ["S", "4c", 0, 0.762, 0.25], ["S", "8f", 0, 0.1676, 0.0687], ["S", "8f", 0, 0.4376, 0.1138]], "relaxed_in": "r²SCAN", "starting_structure": "a measured one from the Crystallography Open Database"}, "ground_state": {"method": "r²SCAN", "program": "our DFT code", "energy_above_hull_meV_per_atom": 0, "magnetic_order_without_4f_moments": "none"}, "notes_on_the_results": {"notes": ["Every transition is moved up by 0.74 eV, which makes the least direct gap 2.54 eV, as in HSE06. The band gap in HSE06 is 2.47 eV, and without phonons nothing is absorbed between the two.", "The transition across r²SCAN's least direct gap, at the zone-boundary point k = (0, 1, 0), is weak: its Kane energy 2|p|²/m is 0.23 eV, as a mean over polarisations (0.00 along a, 0.69 along b and 0.00 along c). The first transition at that point whose mean Kane energy is 1 eV or more lies 0.96 eV higher.", "Some polarisation reaches 1 per μm at 2.61 eV, and at 2.85 eV all of them do, a spread of 0.24 eV. By axis, it is first reached at 2.85 eV along a, 2.61 eV along b and 2.82 eV along c.", "Up to 10 eV, the mean ε₂, smoothed, has peaks of 8.0 at 3.7 eV and 6.6 at 7.3 eV.", "The mean index rises by 0.2334 from 656 to 486 nm, for an Abbe number of 7.6, which doesn't count, since the crystal absorbs at or near those wavelengths.", "Sunlight (AM1.5G) offers 6.6 mA/cm² above the band gap of 2.47 eV, of which a film 500 nm thick on a mirror, with no reflection at its front, absorbs 3.8 by direct transitions. With only the radiative loss of a perfect absorber with that gap, a film's efficiency would be 7.5%."], "on_the_method": {"known_error": "We have no test with 4f electrons held in the core, and in our tests on 54 other crystals with direct gaps over 1.2 eV, it missed the refractive index measured below the gap by 3% on average."}}, "run_times": {"this_property": ["Our DFT code, HSE06 single point with band energies (22 atoms, 24 k-points, bands at 4 k-points): 3.4 min on 16 vCPUs (AMD EPYC).", "Our DFT code, r²SCAN single point with independent-particle optics, 2 runs (22 atoms, 48 k-points): 65 s (1 k-point for the optics, 56 empty bands) and 15 min (105 empty bands) on 4 vCPUs (AMD EPYC).", "Together these used 2.0 vCPU-hours."]}}